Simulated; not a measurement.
{"formula": "Ti4SnS8", "space_group": "R-3m", "property": "relaxed structure and formation energy", "method": {"name": "r²SCAN", "program": "dft", "known_error": "On compounds other than oxides and halides in our tests, it missed measured formation enthalpies by 0.06 eV per atom and volumes by 1.6% on average. Its competing phases and elements may have used any of our builds. Put on one zero, their energies agreed within 0.13 meV per atom in nine of ten, but about one magnetic run in fifty ended in another state."}, "notes": ["A learned potential took the relaxation's first steps, and DFT finished it. No distortion of lower symmetry was looked for, except any that an order of spins or orbitals brings, so the crystal may be unstable against one.", "The values with spin–orbit coupling rest on a further run, with no atom moved and the spins started along c. All the others leave it out.", "The hull is built from a list of measured and predicted phases of these elements, in the same method. Most of those were relaxed by a learned potential and then loosely by DFT, which in a few left the potential's cell as it was.", "In our tests the cohesive energies of 22 transition metals missed by 0.4 eV per atom on average, and a compound carries its elements' errors in proportion.", "The states at the Fermi level are averaged over about 0.1 eV.", "A label such as Ti1 counts that element's sites, in the structure's order.", "Our list of phases has no other structure of this formula, so none was compared.", "Without a U, r²SCAN can turn an insulating sulfide or selenide with moments into a metal, as r²SCAN did GaV₄S₈ in our tests, though most such metals had no gap in HSE06 either."], "caution": "Some of these results are doubtful; see the notes after them.", "structure": {"cell": {"a": 6.872, "c": 20.342}, "sites": [["Ti", "3a", 0, 0, 0], ["Ti", "9e", 0.5, 0, 0], ["Sn", "3b", 0, 0, 0.5], ["S", "6c", 0, 0, 0.2645], ["S", "18h", 0.1664, 0.8336, 0.0709]], "relaxed_in": "r²SCAN", "before_relaxation": {"source": "a calculated one from the Alexandria database", "space_group": "R-3m", "cell": {"a": 6.843, "c": 20.687}, "sites": [["Ti", "3a", 0, 0, 0], ["Ti", "9e", 0.5, 0, 0], ["Sn", "3b", 0, 0, 0.5], ["S", "6c", 0, 0, 0.2649], ["S", "18h", 0.1661, 0.8339, 0.0707]]}}, "values": {"formation_energy_eV_per_atom": -1.384, "energy_above_hull_meV_per_atom": 15, "cohesive_energy_eV_per_atom": 4.89, "band_gap_eV": 0.0, "states_at_fermi_level_per_eV_per_atom": 0.47, "unenhanced_sommerfeld_coefficient_mJ_per_K2_per_mol_of_atoms": 1.1, "density_g_per_cm3": 3.39, "volume_Å3_per_atom": 21.33, "magnetic_order": "ferromagnetic", "kind_of_order_is_decided_in_this_method": false, "net_moment_μB_per_formula_unit": 1.18, "formation_energy_with_spin_orbit_eV_per_atom": -1.382, "band_gap_with_spin_orbit_eV": 0.0, "dimensions_of_bonding": 3, "is_polar": false, "nearest_neighbours_Å": {"Ti–S": 2.43, "Sn–S": 2.78}, "neighbours": {"Ti1": "6 S at 2.45 Å [TiS₆ octahedron]", "Ti2": "6 S (2 at 2.43 and 4 at 2.45 Å) [TiS₆ octahedron]", "Sn": "6 S at 2.78 Å [SnS₆ octahedron, angles 76 to 104°]", "S1": "3 Ti at 2.43 Å", "S2": "3 Ti at 2.45 Å and 1 Sn at 2.78 Å"}, "shortest_distances_of_other_pairs_Å": {"Ti–Ti": 3.44, "Ti–Sn": 3.93}, "lowest_mixture_of_other_formulas": [{"formula": "Ti7S12", "space_group": "P-1", "share_of_atoms": 0.731, "formation_energy_eV_per_atom": -1.574, "structure_is_from": "the Materials Project"}, {"formula": "TiSnS3", "space_group": "Pnma", "share_of_atoms": 0.192, "formation_energy_eV_per_atom": -1.095, "structure_is_by_analogy": true}, {"formula": "SnS", "space_group": "Pnma", "share_of_atoms": 0.077, "formation_energy_eV_per_atom": -0.488, "structure_is_from": "the Materials Project"}], "energy_above_that_mixture_meV_per_atom": 15}, "notes_on_the_results": {"notes": ["Another state ties with parallel spins, which are shown by convention.", "Through its 6 S, Ti1 shares edges with 6 Ti, and corners with 6 Sn. Through its 6 S, Ti2 shares edges with 6 Ti and 2 Sn. Through its 6 S, Sn shares edges with 6 Ti, and corners with 6 Ti.", "The formation energy is relative to ω-Ti (lower in r²SCAN than its usual form), grey Sn and orthorhombic S₈.", "The relaxed crystal is itself among the listed phases, one from Alexandria.", "The magnetic order is undecided, since the lowest states are too close to rank with confidence. DFT often gives a metal weak moments that the real one lacks, so this one's may not be real.", "Its states at the Fermi level have no value with spin–orbit coupling, since the ground state and the further runs with it and without it don't all have the same net moment, which may or may not be the coupling's doing."]}, "run_times": {"relaxation_and_ground_state": ["The learned potential PET-MAD, first guess at the structure, which DFT may not use (13 atoms): 19 s on 4 vCPUs (AMD EPYC).", "r²SCAN single point, 7 runs (13 atoms): from 11 s (5×5×5 k-mesh, light settings) to 25 s (50 k-points, spin-polarised, light settings) on 4 vCPUs (AMD EPYC), summing to 1.9 min.", "r²SCAN single point, 7 runs (spin-polarised): from 12 s (13 atoms, 256 k-points, light settings) to 2.8 min (52 atoms, 128 k-points) on 16 vCPUs (AMD EPYC), summing to 4.9 min.", "r²SCAN relaxation, 2 runs (spin-polarised): 21 s (13 atoms, 196 k-points, 5 steps) and 1.9 min (52 atoms, 36 k-points, 6 steps) on 16 vCPUs (AMD EPYC).", "r²SCAN single point, 3 runs (64 k-points, spin-polarised, light settings): from 39 s (26 atoms) to 79 s (52 atoms) on 16 vCPUs (AMD EPYC), summing to 3.1 min.", "r²SCAN single point with band energies (13 atoms, 8×8×8 k-mesh, bands at 94 k-points, spin-polarised): 35 s on 16 vCPUs (AMD EPYC).", "r²SCAN single point with density of states (13 atoms, 108 k-points, 864-point k-mesh for the density of states, spin-polarised): 15 s on 16 vCPUs (AMD EPYC).", "r²SCAN+SOC single point with density of states (13 atoms, 108 k-points, 864-point k-mesh for the density of states): 2.6 min on 16 vCPUs (AMD EPYC).", "Together these used 3.8 vCPU-hours."]}}